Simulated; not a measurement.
{"formula": "La5Mn2B6", "space_group": "R-3m", "property": "relaxed structure and formation energy", "method": {"name": "r²SCAN", "program": "dft", "known_error": "On magnetic metals in our tests, it missed measured formation enthalpies by 0.08 eV per atom and volumes by 2% on average. Its competing phases and elements may have used any of our builds. Put on one zero, their energies agreed within 0.13 meV per atom in nine of ten, but about one magnetic run in fifty ended in another state."}, "notes": ["A learned potential took the relaxation's first steps, and DFT finished it. No distortion of lower symmetry was looked for, except any that an order of spins or orbitals brings, so the crystal may be unstable against one.", "The hull is built from a list of measured and predicted phases of these elements, in the same method. Most of those were relaxed by a learned potential and then loosely by DFT, which in a few left the potential's cell as it was.", "In our tests the cohesive energies of 22 transition metals missed by 0.4 eV per atom on average, and a compound carries its elements' errors in proportion.", "The states at the Fermi level are averaged over about 0.1 eV.", "A label such as La1 counts that element's sites, in the structure's order.", "Our list of phases has no other structure of this formula, so none was compared.", "r²SCAN can give a metal moments that are too large, or that the real one lacks, and can choose the wrong order."], "structure": {"cell": {"a": 5.499, "c": 26.571}, "sites": [["La", "3a", 0, 0, 0], ["La", "6c", 0, 0, 0.2483], ["La", "6c", 0, 0, 0.4199], ["Mn", "6c", 0, 0, 0.1201], ["B", "18g", 0.3329, 0, 0.5]], "relaxed_in": "r²SCAN", "before_relaxation": {"source": "a guess, made by putting other elements into a structure that a learned potential had relaxed, and scaling its cell", "space_group": "R-3m", "cell": {"a": 5.415, "c": 24.587}, "sites": [["La", "3a", 0, 0, 0], ["La", "6c", 0, 0, 0.2522], ["La", "6c", 0, 0, 0.4155], ["Mn", "6c", 0, 0, 0.1223], ["B", "18g", 0.3333, 0, 0.5]]}}, "values": {"formation_energy_eV_per_atom": -0.368, "energy_above_hull_meV_per_atom": 16, "cohesive_energy_eV_per_atom": 5.23, "band_gap_eV": 0.0, "states_at_fermi_level_per_eV_per_atom": 0.57, "unenhanced_sommerfeld_coefficient_mJ_per_K2_per_mol_of_atoms": 1.35, "density_g_per_cm3": 6.22, "volume_Å3_per_atom": 17.84, "magnetic_order": "antiferromagnetic", "kind_of_order_is_decided_in_this_method": true, "net_moment_μB_per_formula_unit": 0.0, "dimensions_of_bonding": 3, "is_polar": false, "nearest_neighbours_Å": {"B–B": 1.83, "Mn–B": 2.21, "La–B": 2.81, "La–Mn": 3.19}, "neighbours": {"La1": "2 Mn at 3.19 Å (180° apart) and 12 La (6 at 3.90 and 6 at 3.92 Å)", "La2": "6 B at 2.84 Å, 6 La (3 at 3.18 and 3 at 3.90 Å) and 4 Mn (3 at 3.31 and 1 at 3.41 Å)", "La3": "6 B at 2.81 Å, 6 La (3 at 3.18 and 3 at 3.92 Å) and 3 Mn at 3.30 Å", "Mn": "6 B at 2.21 Å and 8 La at 3.19 to 3.41 Å", "B": "3 B (2 at 1.83 and 1 at 1.84 Å), 2 Mn at 2.21 Å and 4 La (2 at 2.81 and 2 at 2.84 Å)"}, "lowest_mixture_of_other_formulas": [{"formula": "LaB4", "space_group": "P4/mbm", "share_of_atoms": 0.385, "formation_energy_eV_per_atom": -0.623, "structure_is_from": "the Materials Project"}, {"formula": "MnB", "space_group": "Pnma", "share_of_atoms": 0.308, "formation_energy_eV_per_atom": -0.468, "structure_is_from": "the Materials Project"}, {"formula": "La", "share_of_atoms": 0.308}], "energy_above_that_mixture_meV_per_atom": 16}, "notes_on_the_results": {"notes": ["The formation energy is relative to double hcp La, antiferromagnetic δ-Mn (lower in r²SCAN than its usual form) and α-rhombohedral B."]}, "run_times": {"relaxation_and_ground_state": ["The learned potential PET-OMat, first guess at the structure, which DFT may not use (13 atoms): 12 s on 4 vCPUs (AMD EPYC).", "r²SCAN single point, 6 runs (13 atoms): from 12 s (196 k-points, light settings) to 31 s (242 k-points, spin-polarised, light settings) on 4 vCPUs (AMD EPYC), summing to 2.3 min.", "r²SCAN single point, 20 runs (spin-polarised): from 9 s (13 atoms, 196 k-points, light settings) to 2.6 min (52 atoms, 64 k-points, light settings) on 16 vCPUs (AMD EPYC), summing to 10 min.", "r²SCAN relaxation, 5 runs: from 8 s (13 atoms, 196 k-points, 2 steps) to 29 s (13 atoms, 196 k-points, spin-polarised, 7 steps) on 16 vCPUs (AMD EPYC), summing to 86 s.", "r²SCAN single point with band energies (26 atoms, 256 k-points, bands at 59 k-points, spin-polarised): 70 s on 16 vCPUs (AMD EPYC).", "Together these used 3.6 vCPU-hours."]}}